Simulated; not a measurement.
{"formula": "NaTbO2", "space_group": "I4_1/amd", "property": "Bader charges", "method": {"name": "r²SCAN, with Bader's analysis of the density", "program": "our DFT code", "known_error": "In our tests on ten compounds of lanthanides with 4f in the core, our DFT code's charge on the lanthanide was 0.03 to 0.08 e higher than VASP's, and no other element's differed by more."}, "notes": ["A Bader charge is not an oxidation state: in a salt it's usually smaller, and in an alloy it also counts how the atoms share the space.", "Our own script averages the atoms' charges, and gives any maximum of the density on a bond between two like atoms of a non-metal or metalloid to those atoms.", "The remaining notes are on the crystal's structure and ground state.", "Tb is calculated as trivalent, with its 4f electrons held in the core, so their moment and levels are left out. Its PAW file is pslibrary's, regenerated with an added f projector that was set by agreement with VASP.", "Tb's filled 4f level can really lie above the anions' bands, and narrow the gap greatly.", "The gap in r²SCAN is usually too narrow, unless a real 4f level lies inside it."], "caution": "The crystal's structure or ground state is in some doubt; see the notes after the results.", "values": {"mean_charges_e": {"Na": 0.85, "Tb": 2.12, "O": -1.48}, "mean_basin_volumes_Å3": {"Na": 8.1, "Tb": 14.2, "O": 16.4}}, "structure": {"origin_choice": 2, "cell": {"a": 4.612, "c": 10.349}, "sites": [["Na", "4a", 0, 0.75, 0.125], ["Tb", "4b", 0, 0.25, 0.375], ["O", "8e", 0, 0.25, 0.1529]], "relaxed_in": "r²SCAN", "starting_structure": "a calculated one from the Materials Project"}, "ground_state": {"method": "r²SCAN", "program": "our DFT code", "energy_above_hull_meV_per_atom": 0, "magnetic_order_without_4f_moments": "none"}, "notes_on_the_results": {"notes": ["The remaining notes are on the crystal's structure and ground state.", "Only estimates put some other structures of this formula higher, so one may still be lower. They rest on stored DFT results in VASP's r²SCAN, shifted by a fit to the scale of our DFT code's r²SCAN. Only the shift depends on structures that a learned potential relaxed."]}, "run_times": {"this_property": ["Our DFT code, r²SCAN single point with Bader charges (8 atoms, 400 k-points): 7 s on 4 vCPUs (AMD EPYC)."]}}